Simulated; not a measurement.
{"formula": "Fe7Sn8", "space_group": "P2/m", "property": "electric field gradients and quadrupole couplings", "method": {"name": "r²SCAN", "program": "dft", "known_error": "In our tests on 74 crystals, none a known magnet or with a U, 83 quadrupole couplings lay typically 10% from the measured ones, but small ones can be far off, and in four salts with nearly degenerate d orbitals Fe's Mössbauer splittings were mostly 1.6 to 3 times too large."}, "notes": ["The gradients are for atoms at rest. Vzz is the tensor's principal value of largest size. A site's number counts its element's sites in the structure's order.", "Spin–orbit coupling is left out, which can move the gradients at and beside Sn. In our tests it moved some heavy elements' by next to nothing, and Bi's in Bi₂Se₃ by over half.", "The gradients are those of the magnetic state, whose order, uneven filling of the orbitals or slight distortion can give a site a gradient or an asymmetry that the structure's symmetry forbids. Where it makes a site's atoms differ, the largest is given.", "The remaining notes are on the crystal's structure and ground state.", "r²SCAN puts the magnetic metals Cr, Fe and Co too low in energy beside many of their compounds, so one that has been made can seem unstable, most of all where that element is among its competing phases. r²SCAN puts grey tin, the reference for Sn, about 0.1 eV per atom too far below white tin, the metal (against the real difference in Mehl et al., arXiv:2010.07168). So a metal's formation energy can be about 0.1 eV too high for each Sn atom, as our fit to measured intermetallics also finds, with a wide scatter. That changes its energy above the hull only where elemental Sn is a competing phase.", "r²SCAN can give a metal moments that are too large, or that the real one lacks, and can choose the wrong order."], "caution": "Some of these results are doubtful; see the notes after them.", "values": {"sites": {"Fe1": {"Vzz_1e21_V_per_m2": -5.22, "asymmetry": 0.02, "Vzz_axis": "towards a neighbouring Fe"}, "Fe2": {"Vzz_1e21_V_per_m2": -3.19, "asymmetry": 0.64, "Vzz_axis": "at 17° to its shortest bond (to Fe)"}, "Fe3": {"Vzz_1e21_V_per_m2": -4.33, "asymmetry": 0.44, "Vzz_axis": "towards a neighbouring Fe"}, "Fe4": {"Vzz_1e21_V_per_m2": 1.68, "asymmetry": 0.55, "Vzz_axis": "at 27° to its shortest bond (to Sn)"}, "Fe5": {"Vzz_1e21_V_per_m2": 1.75, "asymmetry": 0.75, "Vzz_axis": "at 15° to its shortest bond (to Sn)"}, "Sn1": {"Vzz_1e21_V_per_m2": 15.3, "asymmetry": 0.54}, "Sn2": {"Vzz_1e21_V_per_m2": -12.5, "asymmetry": 0.43}, "Sn3": {"Vzz_1e21_V_per_m2": -19.6, "asymmetry": 0.42}, "Sn4": {"Vzz_1e21_V_per_m2": -19.9, "asymmetry": 0.3}}}, "structure": {"cell": {"a": 5.315, "b": 4.329, "c": 12.117, "beta": 97.47}, "sites": [["Fe", "1a", 0, 0, 0], ["Fe", "1d", 0.5, 0, 0], ["Fe", "1f", 0, 0.5, 0.5], ["Fe", "2m", 0.3074, 0, 0.2063], ["Fe", "2n", 0.1317, 0.5, 0.2935], ["Sn", "2m", 0.187, 0, 0.8085], ["Sn", "2m", 0.2417, 0, 0.4345], ["Sn", "2n", 0.2699, 0.5, 0.0724], ["Sn", "2n", 0.3722, 0.5, 0.6668]], "relaxed_in": "r²SCAN", "starting_structure": "a guess, made by putting other elements into another crystal's structure, and relaxing or resizing it with learned potentials"}, "ground_state": {"method": "r²SCAN", "program": "dft", "energy_above_hull_meV_per_atom": 129, "magnetic_order": "ferromagnetic"}, "notes_on_the_results": {"notes": ["By Löwdin's projections, Fe1's d orbitals hold 6.80 electrons, and dxy + dx²−y² − (dxz + dyz)/2 − dz² is −0.12, with z along the axis of Vzz; Fe2's d orbitals hold 6.84 electrons, and dxy + dx²−y² − (dxz + dyz)/2 − dz² is −0.02, with z along the axis of Vzz; Fe3's d orbitals hold 6.79 electrons, and dxy + dx²−y² − (dxz + dyz)/2 − dz² is −0.08, with z along the axis of Vzz. These counts move charge from anions to cations, so they compare only between sites with like neighbours, and to about 0.03 electron. A positive imbalance makes Vzz more positive, but uneven p orbitals, which aren't counted, often outweigh it.", "At Sn1, Sn2, Sn3 and Sn4, a coarser mesh of k-points may change the gradient by up to a quarter, or by 0.04 × 10²¹ V/m² where it is small."]}, "run_times": {"this_property": ["r²SCAN single point with electric field gradients, 2 runs (15 atoms, spin-polarised): 81 s (320 k-points) and 3.7 min (720 k-points) on 16 vCPUs (AMD EPYC).", "r²SCAN single point (15 atoms, 336 k-points, spin-polarised): 96 s on 16 vCPUs (AMD EPYC).", "Together these used 1.8 vCPU-hours."]}}